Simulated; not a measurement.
{"formula": "InAlTe3", "space_group": "Cc", "property": "Bader charges", "method": {"name": "r²SCAN+rVV10, with Bader's analysis of the density", "program": "our DFT code", "known_error": "In our tests on over 100 crystals, our DFT code's and VASP's mean charges of an element differed by 0.01 e in the median, and by about 0.3 e at most, in perchlorates, where our DFT code's match a calculation with all the electrons."}, "notes": ["Sites are numbered by element in the order of the structure's list, and are given only where an element's atoms differ by 0.05 e or more.", "A Bader charge is not an oxidation state: in a salt it's usually smaller, and in an alloy it also counts how the atoms share the space.", "Our own script averages the atoms' charges, and gives any maximum of the density on a bond between two like atoms of a non-metal or metalloid to those atoms.", "The values leave out spin–orbit coupling.", "The remaining notes are on the crystal's structure and ground state.", "The gap in r²SCAN+rVV10 is typically 20 to 30% too narrow, by our tests.", "With spin–orbit coupling a gap in r²SCAN+rVV10 is usually too narrow, so it needn't be nearer the real one than the gap without."], "structure": {"cell": {"a": 7.405, "b": 13.027, "c": 7.349, "beta": 106.73}, "sites": [["In", "4a", 0, 0.2481, 0], ["Al", "4a", 0.0296, 0.4167, 0.5079], ["Te", "4a", 0.3629, 0.0712, 0.6335], ["Te", "4a", 0.3873, 0.4259, 0.6466], ["Te", "4a", 0.4001, 0.2603, 0.0996]], "relaxed_in": "r²SCAN+rVV10", "starting_structure": "a calculated one, made by putting other elements into a structure from the Materials Project or the Crystallography Open Database and relaxing it with the learned potential PET-OMat"}, "values": {"mean_charges_e": {"In": 0.8, "Al": 1.97, "Te": -0.92}, "charges_of_unlike_sites_e": {"Te1": -1.08, "Te2": -0.89, "Te3": -0.8}, "mean_basin_volumes_Å3": {"In": 24.4, "Al": 8.7, "Te": 45.6}}, "ground_state": {"method": "r²SCAN+rVV10", "program": "our DFT code", "energy_above_hull_meV_per_atom": 0, "magnetic_order": "none"}, "run_times": {"this_property": ["Our DFT code, r²SCAN+rVV10 single point with Bader charges (10 atoms, 5×5×5 k-mesh): 20 s on 16 vCPUs (AMD EPYC)."]}}